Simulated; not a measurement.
{"fragment": "AlH(CH3)", "formula": "AlCH4", "covered_by": "Cl*, 12 in the cell, or 8.8 a nm²", "face": "γ-TiAl(110)", "about": "Part of a network of reactions for the thermal atomic layer deposition of TiAl on itself. The slab was cut from the crystal at rev-vdW-DF2's lattice (a = 2.808, c = 4.064 Å), and is 8.4 Å thick, with its lowest 57% of atoms held and Al outermost. Its indices are those of the usual four-atom cell, whose a is √2 times that one. In rev-vdW-DF2 it had the lowest surface energy, by only 1 to 3%, of 8 endings of 5 low-index faces that aren't polar, each in its smallest cell, at chemical potentials midway between those of the film's equilibria with its two neighbouring solids. In rev-vdW-DF2's tests of this slab with Cl, CO and an adatom, a finer k-mesh than the energies' moved an energy of adsorption by up to 0.02 eV (1.3%), a wider cell (where the site was the same) by 0.02 eV (1.4%), and more held layers by 0.09 eV (6.0%), where the percentages are of those energies' mean size. The film is taken to be this form of the crystal, though it may grow in another, or be amorphous. The clean slab has no moment in rev-vdW-DF2, but r²SCAN+rVV10 has a magnetic state that is 5 meV an atom lower, which isn't used.", "method": "Plane-wave PAW DFT in our DFT code. rev-vdW-DF2 made the structures and vibrations, from starts that learned potentials proposed, and r²SCAN+rVV10, optB88-vdW and RPBE are single points on those structures. optB88-vdW is close kin to rev-vdW-DF2, so their agreement shows little. RPBE has no dispersion, so it binds large fragments too weakly, to the slab and to each other. A star marks what is adsorbed. Energies are electronic, with no zero-point energy unless they say so. PET-MAD ran with D3 dispersion. The slab is Al48Ti36, with its lowest 48 atoms held, in a cell of 1.37 nm² by 27.5 Å, with a dipole correction. Its k-mesh is 2×2 shifted for structures and 3×3 for energies, which are extrapolated from a Gaussian smearing of 0.2 eV. Each energy had a search for lower electronic states. rev-vdW-DF2's also tested for a magnet, and the other methods have spin only where it found one. In a bond or a structure the slab's atoms are marked (s) and the layer's (l), and z is from the slab's highest atom under the layer alone. Atoms count as bonded within 1.22 times the sum of their covalent radii plus 0.1 Å, and hollows of different stacking aren't told apart. Wavenumbers are with the slab held still, so by the reduced mass the stretch of a bond to one of its atoms is too low, by up to about half where that atom is much the lighter. The layer is held still too, so the stretch of a heavy atom's bond to one of its light atoms can be several times too low. The layer's copies are spectators, and whatever the equation names is added to them. Every structure has that same count, which stay whole on the slab but are arranged anew, and its energy is taken against the layer alone, as its own search arranged it, which needn't be the lowest way. What is added can squeeze the spectators into the rest of a small cell, which can cost more than on a wide face at this coverage. Only a metal atom that is added, bare or in a complex, may bond to spectators, and not if one of its ligands is their like. Any other bond to one counts as another species, and so as another step. Whether such a layer would form, or last at a process's temperature, isn't tested here.", "the_layer_alone_in_rev-vdW-DF2": {"copies_by_their_bonds": {"Cl to 2 Al": 4, "Cl to 1 Al": 4, "Cl to 1 Al and 2 Ti": 2, "Cl to 2 Al and 2 Ti": 2}, "it_rebuilds_the_face": "It moves atoms of the slab by up to about 1.4 Å."}, "known_errors": ["Against 9 binding energies of H, O and small molecules on Ru, Rh and Ir, derived from measurements, the mean absolute error was 0.33 eV (29% of the mean size) in rev-vdW-DF2, 0.49 (43%) in r²SCAN+rVV10, 0.33 (29%) in optB88-vdW and 0.29 (25%) in RPBE. In rev-vdW-DF2, all of them were too strong. RPBE's error is mostly that of NH₃ and two alkanes, which it binds too weakly or not at all. In rev-vdW-DF2, 7 differences between them of over 0.2 eV (0.61 on average) were 25% off, and 100% had the right sign. So rev-vdW-DF2 missed our pass mark (0.2 eV and 25%, with differences under 50% off and 85% right in sign). Trends between faces are barely tested. No measured case had a halogen, a precursor or a large ligand, or was on Mo or a compound.", "In all 26 whole reactions that were checked against tabulated enthalpies (of metal halides, carbonyls and RuO₄), all four methods put the way from the gaseous precursor to the film too far uphill, by a mean 1.6 to 1.9 eV a molecule (47% to 57% of the mean size). Their spread doesn't show this error, and how it's shared among the steps is unknown.", "That check is of clean faces. Among spectators only two values were checked, water's binding among O on Ru and CO's barrier to burning among O on Rh (with 0.44 of a layer, against the measured 0.5), and the mean absolute error was 0.18 eV (20% of the mean size) in rev-vdW-DF2, 0.33 (37%) in r²SCAN+rVV10, 0.18 (21%) in optB88-vdW and 0.27 (30%) in RPBE. These are too few for a pass.", "A lower arrangement may exist. A fragment that is no step's reactant has seldom had such a start.", "Of 161 random states and tops on covered faces, a search twice as long from another seed found one lower by over 0.1 eV for 29 (18%), by 1.12 eV at most, and only a higher one for 25. It found one for 1 of the 2 that had none.", "In 14 random cases with no spin in the narrower cells, VASP's r²SCAN+rVV10 gave the saddles' heights over their two ends within 0.008 eV of this program's on average (1.0% of their mean size), and 0.04 eV at worst."], "search": "The learned potential PET-MAD relaxed 124 starts, and then 112 changes to the lowest. Some were set aside, as one of the slab's atoms left its site (36 starts); it broke up (14 starts); a spectator rose out of contact with the slab (3 starts). Another learned potential relaxed the lowest again. DFT relaxed 5 of the proposed structures.", "reaction": "Al(solid) + CH4(g) → AlH(CH3)*", "its_energy_eV": {"covered": {"rev-vdW-DF2": -0.52, "r²SCAN+rVV10": -0.53, "optB88-vdW": -0.71, "RPBE": 0.04, "range": "0.75 eV, 167% of their mean size (0.19 eV without RPBE)", "signs": "differ, but only by RPBE's"}, "clean": {"rev-vdW-DF2": -0.3, "r²SCAN+rVV10": -0.37, "optB88-vdW": -0.4, "RPBE": 0.02}}, "rise_from_the_clean_face_eV": {"rev-vdW-DF2": -0.22, "r²SCAN+rVV10": -0.16, "optB88-vdW": -0.31, "RPBE": 0.02, "range": "0.33 eV, 186% of their mean size (0.15 eV without RPBE)", "signs": "too near zero to tell"}, "in_rev-vdW-DF2": {"bonded": "H to 1 Al; Al to a spectator's Cl (×2)", "bonded_on_the_clean_face": "Al to 4 Al and 1 Ti; H to 1 Al", "bonds_to_the_slab_Å": {"H6–Al(s)": [1.77]}, "own_bonds_Å": {"Al1–C2": 1.93, "C2–H3": 1.1, "C2–H4": 1.1, "C2–H5": 1.1, "Al1–H6": 1.64}, "bader_charge_e": 0.81, "bader_charges_e": {"Al1": 2.28, "C2": -0.74, "H3": 0.03, "H4": 0.03, "H5": 0.02, "H6": -0.82}, "work_function_eV": {"the_layer_alone": 5.59, "with_it": 4.87}, "wavenumbers_cm-1": "72 98 108 188 233 294 547 657 666 685 878 1184 1394 1400 1809 2945 3026 3034", "to_the_nearest_spectators_Å": ["Al1–Cl(l) 2.22", "Al1–Cl(l) 2.31", "Al1–Cl(l) 3.60"], "structure_Å": "Al1 0.00 0.00 2.38; C2 -0.56 0.46 4.17; H3 -0.23 1.48 4.43; H4 -1.65 0.42 4.24; H5 -0.14 -0.24 4.91; H6 -0.55 0.74 1.02; Al(s) -0.58 0.54 -0.74; Cl(l) -0.33 -2.13 1.83; Cl(l) 2.25 0.40 2.12; Cl(l) -0.82 3.47 1.88"}, "notes": ["AlH(CH3)* is bound differently on the clean face (Al to 4 Al and 1 Ti; H to 1 Al), so the two faces' values are of unlike states."], "doubts": ["Some of these results are doubtful; see the notes after them."], "notes_on_the_results": {"doubts": ["AlH(CH3)*, with the layer, moves an atom of the slab by about 1.81 Å, so it doesn't simply lie on the face as that was cut.", "The layer itself may not last. In rev-vdW-DF2 a structure of it in which one of the slab's atoms left its site lay 0.17 eV lower, and was set aside."]}, "run_times": ["a search for a fragment's layers with the learned potential PET-MAD (108 atoms): 5,760 s on 16 vCPUs (AMD EPYC).", "anneals by molecular dynamics, and relaxations with a learned potential, and not DFT (96 atoms): 136 s on one shared H100.", "relaxations with a learned potential, and not DFT, 2 runs (96 to 102 atoms): 2 s each on one shared H100.", "rev-vdW-DF2 relaxation of a slab in our DFT code, 10 runs (96 to 102 atoms): 104 to 300 s each on 16 vCPUs (AMD EPYC, Intel Xeon).", "rev-vdW-DF2 single point on a slab in our DFT code, with a search for lower electronic states, 6 runs (96 to 102 atoms): 34 to 425 s each on 16 vCPUs (AMD EPYC, Intel Xeon).", "a search for a fragment's poses with the learned potential PET-MAD (90 atoms): 249 s on 16 vCPUs (Intel Xeon).", "a search for a fragment's poses among spectators with the learned potential PET-MAD (102 atoms): 1,589 s on 16 vCPUs (Intel Xeon).", "r²SCAN+rVV10 single point on a slab in our DFT code, with a search for lower electronic states, 3 runs (96 to 102 atoms): 343 to 523 s each on 16 vCPUs (AMD EPYC, Intel Xeon).", "optB88-vdW single point on a slab in our DFT code, with a search for lower electronic states, 3 runs (96 to 102 atoms): 44 to 90 s each on 16 vCPUs (AMD EPYC, Intel Xeon).", "RPBE single point on a slab in our DFT code, with a search for lower electronic states, 3 runs (96 to 102 atoms): 54 to 126 s each on 16 vCPUs (AMD EPYC, Intel Xeon).", "rev-vdW-DF2 force constants of an adsorbate by finite differences in our DFT code (102 atoms): 572 s on 16 vCPUs (AMD EPYC)."]}